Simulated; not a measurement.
{"formula": "BaIn2As2", "space_group": "P2/m", "property": "vacancy", "of": {"defect": "In vacancy", "charge": 0}, "method": {"name": "r²SCAN+rVV10 supercell, relaxed in a fixed cell", "program": "dft", "known_error": "In 25 pure metals the vacancy's energy was 0.3 eV from the measured one on average and up to 1.1 eV off, and five vacancies other than O's in compounds with a gap were 0.2 to 1.1 eV too low; no alloy or metallic compound was checked, and of magnetic compounds only two oxides, whose O vacancies were 0.3 and 0.9 eV too high."}, "notes": ["Only the neutral defect was calculated, though in a crystal with a gap a charged one may cost less.", "An element's sites are numbered in the order in which the structure lists them."], "caution": "The crystal's structure or ground state is in some doubt; see the notes after the results.", "values": {"formation_energy_with_its_atom_put_in_its_element_eV": null, "element_as": null, "change_of_net_moment_muB": null}, "structure": {"cell": {"a": 10.304, "b": 4.31, "c": 13.369, "beta": 95.61}, "sites": [["Ba", "1a", 0, 0, 0], ["Ba", "1g", 0.5, 0, 0.5], ["Ba", "2n", 0.1855, 0.5, 0.2859], ["In", "2m", 0.1157, 0, 0.569], ["In", "2m", 0.3936, 0, 0.0582], ["In", "2n", 0.2023, 0.5, 0.833], ["In", "2n", 0.4125, 0.5, 0.7231], ["As", "2m", 0.0558, 0, 0.7639], ["As", "2m", 0.4274, 0, 0.2611], ["As", "2n", 0.2333, 0.5, 0.0347], ["As", "2n", 0.2702, 0.5, 0.5376]], "relaxed_in": "r²SCAN+rVV10", "starting_structure": "a calculated one from the Open Quantum Materials Database"}, "ground_state": {"method": "r²SCAN+rVV10", "program": "dft", "energy_above_hull_meV_per_atom": 0, "magnetic_order": "none"}, "notes_on_the_results": {"notes": ["Its energy isn't settled. Of the 40 atoms over 5.0 Å away, it moves 1 by more than the 0.5 Å that is allowed. The largest such move is Ba's 0.69 Å, so the supercell may be too small for it, or the crystal unstable. In a supercell of 60 atoms that repeats every 10.3 Å, the calculation gave 2.24 eV for the vacancy on In4, against fcc In (space group Fm-3m). That is after 0.16 eV was taken off, by an estimate, for electrons or holes that crowd the bands. A lone vacancy's energy in this crystal may be very different, so nothing here counts as a value. A learned potential (PET-OMat) gave DFT its first guess. 12 further starting structures for DFT, on three of the sites, had a new bond between two of the vacancy's anions, or one anion moved into the empty site. Those gave no clearly lower form.", "The remaining notes are on the crystal's structure and ground state.", "In r²SCAN+rVV10, a gap as narrow as this crystal's is often half the real one, or less."]}, "run_times": {"this_property": ["The learned potential PET-OMat, relaxations of a supercell with a vacancy (59 atoms, 4 defect positions): 99 s on 16 vCPUs (AMD EPYC).", "r²SCAN+rVV10 relaxation in a fixed cell, 27 runs (8 k-points): from 44 s (59 atoms, 5 steps) to 4.5 min (59 atoms, 9 steps) on 16 vCPUs, summing to 51 min.", "r²SCAN+rVV10 single point, 51 runs: from 17 s (20 atoms, 72 k-points) to 3.4 min (59 atoms, 8 k-points, spin-polarised) on 16 vCPUs, summing to 70 min.", "r²SCAN+rVV10 single point (20 atoms, 24 k-points): 31 s on 4 vCPUs (Intel Xeon).", "Together these used 33 vCPU-hours.", "Its runs, timed or not, include those on the perfect crystal, but not any shared ones behind its element's energy."]}}